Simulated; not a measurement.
{"material": "amorphous SiO₂/largely crystalline HfO₂ with an oxide layer of 50% Mo and 50% Pm", "family": "dipole layers between amorphous silica and largely crystalline hafnia", "design": {"dopant": "Mo", "codopant": "Pm", "share": 50}, "added_cations_1e14_per_cm2": {"Mo": 3.63, "Pm": 3.63}, "method": "Learned potentials made this structure. NEP89 quenched the two films, and PET-MAD relaxed them, and then, with every mass set to 25 u, melted the middle of the stack at 5000 K, held it at 3200 K for 4.5 ps, cooled it to 1400 K in 9 ps and then to 100 K, and relaxed it. r²SCAN in our DFT code at 500 eV (PAW, Γ point, dipole correction) then relaxed it for up to 12 steps, towards 0.12 eV/Å. Atoms tagged 0 stayed where the potentials put them, and those tagged 2 moved as one body. The undoped stacks' and crystalline oxides' values were calculated beforehand in our DFT code, with the same PAW files. A threshold shift is the vacuum step of a blank, which is the same stack with a layer of HfO₂, less this stack's. The learned potential is poor for open 4f shells, so it melted La in place of Pm, and only the DFT relaxation tells the two apart. There Pm is trivalent, with its 4f electrons held in the core, so their levels are left out of the gap.", "check_against_measurements": "This method missed its check: for six elements, differences between mean shifts were 0.32 V off, where 0.25 was allowed and predicting no change gives 0.44. That supports a large change's direction, and not its size. The other quantities are unchecked. No measured shift was compared for Mo. No measured shift was compared for Pm.", "limits": "There is no silicon channel, gate metal or fixed charge, and the layer was put at the interface by hand. The potentials have no explicit long-range electrostatics. PET-MAD's energies favour large dipoles more than r²SCAN's do, so it probably exaggerates differences between layers. The slab's free faces can set its gap. The melt's height is fixed by an assumed volume for each oxide, which the added thickness mostly repeats.", "note": "This is one small glass. Its step scatters from glass to glass by 0.6 to 1.2 V, depending on the layer, so only the mean of many is a prediction. A state's shares are as our DFT code divides it among the atoms, and another division would give other shares.", "caution": "Some of these results are doubtful; see the notes after them.", "zero_of_the_shifts": "The blank only adds HfO₂ to HfO₂, which should shift nothing, yet its vacuum step lies 0.26 ± 0.05 V from that of the stack with no layer, for an unknown cause. So the zero of these shifts is unsure by about that much, and those from the blank were mostly more negative than the measured ones.", "threshold_shift_of_all_cells_V": {"mean": -0.366, "standard_error": 0.074, "cells": 124, "mean_from_the_stack_with_no_layer": -0.095}, "r2SCAN": {"vacuum_step_hafnia_less_silica_eV": -1.398, "slab_gap_eV": 3.349, "highest_filled_state_shares": {"O": 0.93, "Si": 0.0, "Hf": 0.05, "Mo": 0.0, "Pm": 0.02}, "lowest_empty_state_shares": {"O": 0.41, "Si": 0.01, "Hf": 0.02, "Mo": 0.54, "Pm": 0.02}, "threshold_shift_V": 0.514, "largest_force_left_eV_per_angstrom": 0.109, "dopants": {"Mo": {"effective_coordination_number": 3.82, "oxygen_bond_angstrom": 1.762, "share_of_its_oxygens_on_Si": 0.12, "share_of_its_oxygens_on_Hf": 0.25}, "Pm": {"effective_coordination_number": 6.12, "oxygen_bond_angstrom": 2.389, "share_of_its_oxygens_on_Si": 0.0, "share_of_its_oxygens_on_Hf": 0.7}}, "Si_O_Si_bridges": 47, "oxygens_on_one_Si": 2, "O_O_bonds": 0}, "structure_from_the_learned_potentials": {"cell_angstrom": [10.5, 10.5, 30.0], "elements": "O Si O O O O Si O O O Si O O Si O O Si Si Si O O Si O O O Si Si O Si O O O Si O O Si Si O O Si O Si O Si O O O O Si Si O O Si O O Si O O Si O O O O O O O Si O O O Si O O O Hf O O O O O Hf O O Hf O O Hf O O O Hf O O O Hf O O O Hf O Hf O O O O O O O O O O O Hf O O Hf Hf Hf O O Hf O O Hf Hf Hf Hf Hf Hf Hf O O O Hf Hf Hf O O O O O O Hf O O O Mo O O O Pm O O O O Mo Pm Pm O O O O O O Mo O O Mo O Pm", "tags": "01001000101100110111010010110011010010011000100000010010000101110110111111221222111211221221211221211122211212222211212222212122211111112111121211111111111111111111111111", "positions_angstrom": [[7.891, 5.193, 6.286], [9.366, 1.768, 10.339], [6.822, 0.282, 8.015], [1.609, 0.13, 7.966], [1.82, 1.497, 10.26], [0.536, 1.276, 5.844], [8.693, 3.921, 6.95], [8.406, 7.182, 7.987], [2.204, 6.131, 12.009], [0.491, 7.145, 7.879], [8.832, 4.644, 10.065], [7.841, 1.721, 9.816], [2.058, 3.404, 5.336], [9.74, 7.282, 8.925], [9.634, 6.095, 10.081], [7.009, 8.819, 9.862], [4.563, 2.6, 8.224], [2.262, 7.733, 11.577], [3.159, 4.956, 11.385], [7.288, 4.797, 10.579], [5.439, 8.671, 7.719], [9.931, 9.284, 11.123], [3.94, 5.146, 5.197], [1.858, 6.798, 5.606], [2.978, 5.154, 9.77], [4.308, 0.776, 5.895], [6.004, 5.772, 10.853], [0.843, 8.586, 11.602], [6.03, 9.64, 8.869], [7.02, 7.79, 5.813], [5.943, 9.468, 12.171], [3.853, 0.982, 11.868], [7.302, 1.797, 8.281], [9.818, 8.753, 9.593], [4.41, 7.724, 5.451], [0.564, 7.515, 6.283], [7.066, 8.502, 11.458], [9.622, 7.086, 5.655], [4.414, 2.258, 5.147], [3.128, 2.123, 10.962], [9.772, 0.439, 11.248], [1.221, 1.483, 8.768], [6.127, 2.892, 8.322], [3.434, 6.524, 5.933], [4.77, 5.107, 11.701], [3.928, 3.719, 7.27], [5.436, 10.142, 5.538], [4.317, 1.161, 7.487], [8.194, 6.815, 6.406], [3.628, 3.622, 5.681], [8.135, 2.38, 6.997], [3.021, 7.714, 10.091], [0.884, 2.815, 6.265], [3.536, 6.479, 7.543], [10.135, 1.506, 8.952], [1.424, 10.497, 6.344], [8.848, 4.271, 8.51], [2.868, 0.084, 5.607], [5.616, 8.594, 6.102], [9.562, 3.35, 10.813], [0.703, 9.109, 6.025], [6.643, 6.985, 11.69], [2.735, 3.445, 11.823], [5.11, 10.483, 9.927], [10.112, 3.799, 6.176], [4.059, 2.603, 9.744], [3.688, 6.483, 9.148], [1.507, 2.741, 7.781], [5.287, 6.349, 9.498], [8.613, 8.738, 11.936], [5.299, 0.313, 11.515], [3.108, 8.384, 12.824], [10.074, 1.055, 21.163], [8.86, 3.812, 20.003], [10.06, 0.618, 23.324], [8.313, 10.001, 23.037], [6.451, 3.303, 20.889], [6.561, 9.679, 24.849], [8.311, 7.278, 22.845], [8.308, 2.028, 22.837], [10.123, 5.053, 19.139], [2.448, 1.085, 16.756], [6.95, 2.335, 15.027], [4.81, 8.532, 24.426], [0.184, 9.414, 17.776], [8.528, 7.867, 15.802], [1.309, 8.534, 24.43], [1.309, 4.755, 23.039], [8.635, 6.386, 19.004], [4.809, 10.002, 23.034], [8.309, 3.279, 24.423], [6.593, 6.6, 21.036], [8.31, 4.753, 23.037], [5.259, 8.774, 19.342], [4.625, 7.388, 20.62], [3.061, 1.987, 24.793], [3.064, 7.238, 24.802], [1.157, 0.991, 19.016], [6.56, 5.867, 23.328], [8.085, 9.049, 19.581], [9.892, 10.183, 19.385], [4.762, 3.466, 18.94], [4.808, 4.754, 23.038], [6.556, 7.239, 24.797], [6.559, 1.987, 24.791], [8.944, 2.378, 13.267], [1.001, 3.493, 19.454], [4.806, 7.279, 22.842], [8.348, 1.024, 19.126], [4.808, 2.028, 22.837], [10.056, 1.986, 24.796], [1.309, 10.003, 23.036], [3.059, 0.618, 23.322], [1.306, 7.281, 22.847], [6.318, 6.896, 14.315], [6.523, 10.303, 19.052], [8.311, 8.531, 24.428], [8.632, 3.224, 16.167], [3.058, 9.68, 24.85], [1.306, 2.03, 22.84], [4.808, 3.279, 24.423], [10.061, 9.678, 24.853], [10.057, 7.236, 24.805], [3.036, 4.62, 19.217], [10.059, 5.869, 23.331], [1.492, 1.991, 20.779], [1.308, 3.281, 24.425], [6.562, 0.616, 23.322], [3.058, 5.869, 23.33], [1.367, 7.282, 20.759], [2.628, 3.738, 17.478], [3.057, 0.824, 21.206], [6.489, 0.744, 21.081], [1.024, 2.572, 17.502], [8.124, 2.181, 20.766], [4.773, 2.178, 20.637], [6.559, 4.427, 24.851], [10.093, 6.077, 21.172], [0.989, 7.966, 14.845], [3.077, 3.349, 20.834], [1.441, 0.219, 14.148], [10.059, 4.426, 24.853], [8.496, 7.442, 20.677], [3.058, 4.427, 24.853], [6.374, 1.437, 12.09], [10.33, 8.652, 20.668], [7.537, 1.477, 13.565], [2.834, 8.515, 20.273], [3.261, 6.409, 15.009], [6.387, 0.251, 17.178], [9.97, 9.68, 15.636], [1.458, 2.949, 15.116], [4.459, 6.084, 19.16], [3.355, 9.026, 15.975], [9.923, 1.654, 16.42], [7.429, 6.488, 15.528], [3.064, 9.758, 18.345], [6.611, 4.946, 19.063], [7.22, 3.287, 17.461], [4.686, 0.912, 19.024], [6.482, 6.134, 16.962], [4.066, 1.725, 14.594], [10.081, 4.129, 17.331], [8.072, 10.437, 14.136], [2.736, 7.972, 14.671], [1.402, 6.111, 19.108], [3.015, 6.092, 21.262], [2.366, 1.474, 14.959], [8.358, 4.934, 15.125], [5.207, 2.134, 16.887]]}, "structure_after_r2SCAN": {"cell_angstrom": [10.5, 10.5, 30.0], "elements": "O Si O O O O Si O O O Si O O Si O O Si Si Si O O Si O O O Si Si O Si O O O Si O O Si Si O O Si O Si O Si O O O O Si Si O O Si O O Si O O Si O O O O O O O Si O O O Si O O O Hf O O O O O Hf O O Hf O O Hf O O O Hf O O O Hf O O O Hf O Hf O O O O O O O O O O O Hf O O Hf Hf Hf O O Hf O O Hf Hf Hf Hf Hf Hf Hf O O O Hf Hf Hf O O O O O O Hf O O O Mo O O O Pm O O O O Mo Pm Pm O O O O O O Mo O O Mo O Pm", "tags": "01001000101100110111010010110011010010011000100000010010000101110110111111221222111211221221211221211122211212222211212222212122211111112111121211111111111111111111111111", "positions_angstrom": [[7.891, 5.193, 6.286], [9.374, 1.774, 10.324], [6.822, 0.282, 8.015], [1.609, 0.13, 7.966], [1.796, 1.535, 10.262], [0.536, 1.276, 5.844], [8.693, 3.921, 6.95], [8.406, 7.182, 7.987], [2.25, 6.177, 12.037], [0.491, 7.145, 7.879], [8.844, 4.65, 10.063], [7.846, 1.73, 9.812], [2.058, 3.404, 5.336], [9.74, 7.282, 8.925], [9.652, 6.097, 10.074], [6.999, 8.826, 9.87], [4.563, 2.6, 8.224], [2.264, 7.775, 11.593], [3.172, 4.987, 11.397], [7.3, 4.815, 10.575], [5.439, 8.671, 7.719], [9.911, 9.294, 11.112], [3.94, 5.146, 5.197], [1.858, 6.798, 5.606], [2.977, 5.178, 9.783], [4.308, 0.776, 5.895], [6.015, 5.786, 10.854], [0.816, 8.577, 11.57], [6.03, 9.64, 8.869], [7.02, 7.79, 5.813], [5.915, 9.509, 12.15], [3.797, 0.972, 11.851], [7.302, 1.797, 8.281], [9.784, 8.758, 9.584], [4.41, 7.724, 5.451], [0.564, 7.515, 6.283], [7.044, 8.531, 11.475], [9.622, 7.086, 5.655], [4.414, 2.258, 5.147], [3.11, 2.147, 10.961], [9.775, 0.451, 11.238], [1.221, 1.483, 8.768], [6.127, 2.892, 8.322], [3.434, 6.524, 5.933], [4.786, 5.109, 11.702], [3.928, 3.719, 7.27], [5.436, 10.142, 5.538], [4.317, 1.161, 7.487], [8.194, 6.815, 6.406], [3.628, 3.622, 5.681], [8.135, 2.38, 6.997], [3.035, 7.739, 10.105], [0.884, 2.815, 6.265], [3.536, 6.479, 7.543], [10.131, 1.496, 8.932], [1.424, 10.497, 6.344], [8.848, 4.271, 8.51], [2.868, 0.084, 5.607], [5.616, 8.594, 6.102], [9.585, 3.354, 10.787], [0.703, 9.109, 6.025], [6.644, 7.002, 11.698], [2.727, 3.474, 11.821], [5.073, 10.476, 9.896], [10.112, 3.799, 6.176], [4.051, 2.61, 9.742], [3.688, 6.501, 9.154], [1.507, 2.741, 7.781], [5.288, 6.357, 9.5], [8.594, 8.775, 11.947], [5.248, 0.327, 11.481], [3.028, 8.517, 12.841], [9.676, 1.577, 20.947], [8.421, 4.338, 19.766], [9.661, 1.159, 23.104], [7.913, 10.543, 22.817], [6.057, 3.838, 20.659], [6.161, 10.221, 24.629], [7.912, 7.819, 22.625], [7.908, 2.57, 22.617], [9.717, 5.561, 18.917], [2.107, 1.57, 16.618], [6.619, 2.661, 14.896], [4.41, 9.073, 24.206], [-0.137, 9.89, 17.632], [8.416, 8.279, 15.734], [0.909, 9.075, 24.21], [0.909, 5.296, 22.819], [8.208, 6.868, 18.79], [4.41, 10.544, 22.814], [7.91, 3.82, 24.203], [6.192, 7.087, 20.805], [7.911, 5.294, 22.817], [4.834, 9.324, 19.146], [4.228, 7.892, 20.387], [2.661, 2.528, 24.573], [2.665, 7.779, 24.582], [0.804, 1.476, 18.84], [6.16, 6.408, 23.108], [7.69, 9.553, 19.368], [9.51, 10.686, 19.193], [4.382, 3.992, 18.694], [4.408, 5.296, 22.818], [6.157, 7.78, 24.577], [6.159, 2.528, 24.571], [8.712, 2.666, 13.212], [0.576, 3.998, 19.266], [4.406, 7.82, 22.622], [7.962, 1.531, 18.913], [4.408, 2.57, 22.617], [9.656, 2.527, 24.576], [0.91, 10.545, 22.816], [2.66, 1.159, 23.102], [0.907, 7.822, 22.627], [6.122, 7.568, 14.247], [6.14, 10.816, 18.833], [7.912, 9.072, 24.208], [8.234, 3.672, 16.01], [2.659, 10.221, 24.63], [0.906, 2.572, 22.62], [4.409, 3.82, 24.203], [9.662, 10.219, 24.633], [9.657, 7.777, 24.585], [2.652, 5.139, 18.981], [9.66, 6.41, 23.111], [1.106, 2.515, 20.571], [0.908, 3.823, 24.205], [6.162, 1.157, 23.102], [2.659, 6.411, 23.11], [0.967, 7.799, 20.528], [2.21, 4.226, 17.28], [2.679, 1.356, 20.986], [6.09, 1.284, 20.86], [0.621, 3.046, 17.327], [7.731, 2.699, 20.543], [4.386, 2.722, 20.41], [6.159, 4.969, 24.631], [9.698, 6.584, 20.946], [0.809, 8.384, 14.798], [2.689, 3.882, 20.603], [1.205, 0.602, 14.064], [9.659, 4.968, 24.633], [8.09, 7.935, 20.444], [2.658, 4.969, 24.633], [6.269, 1.514, 12.011], [9.918, 9.159, 20.474], [7.334, 1.733, 13.537], [2.421, 9.021, 20.02], [3.024, 6.805, 15.2], [5.961, 0.749, 16.976], [9.818, 10.078, 15.5], [1.058, 3.372, 14.915], [4.11, 6.577, 18.951], [3.11, 9.484, 15.982], [9.547, 2.086, 16.278], [7.181, 7.02, 15.452], [2.751, 10.335, 18.213], [6.215, 5.435, 18.881], [6.802, 3.802, 17.284], [4.302, 1.457, 18.792], [6.196, 6.713, 16.869], [3.756, 2.287, 14.533], [9.686, 4.593, 17.13], [7.92, 10.733, 14.168], [2.561, 8.346, 14.715], [1.004, 6.609, 18.889], [2.617, 6.624, 21.041], [2.049, 1.953, 14.831], [7.944, 5.389, 14.99], [4.85, 2.65, 16.73]]}, "notes_on_the_results": {"known_limit": "Where our DFT code holds a lanthanide's 4f shell in the core, it uses pslibrary's PAW files with an added f projector. That projector was set by agreement with VASP, so a repeat in VASP isn't wholly independent. "}, "run_times": ["melt and quench of 2 cells with the learned potential PET-MAD, 64 runs (170 atoms): 2,472 to 7,018 s each on 4 vCPUs (AMD EPYC, Intel Xeon).", "r²SCAN relaxation in our DFT code, 126 runs (170 atoms): 130 to 1,284 s each on 16 vCPUs (AMD EPYC, Intel Xeon).", "HSE06 single point in our DFT code, 4 runs (170 atoms): 498 to 1,972 s each on 16 vCPUs (AMD EPYC, Intel Xeon)."]}